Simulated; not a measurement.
{"formula": "Ag2TiF6", "space_group": "P-31m", "property": "spin–orbit splittings at the band edges", "method": {"name": "r²SCAN with spin–orbit coupling", "program": "dft", "known_error": "In our tests on 11 semiconductors with no atom heavier than tellurium, r²SCAN's split-off energies were typically 5% under the measured ones (in Carrier and Wei, arXiv:cond-mat/0403409), while its gaps are usually too narrow, and its spin splittings have had only one test against measurement (Sakano et al., arXiv:1205.3005)."}, "notes": ["The bands, and so the gap, were made self-consistent with spin–orbit coupling, with no atom moved.", "The crystal has an inversion, which with time reversal keeps every level twofold, so no band's spins are split.", "Coordinates of k are in the reciprocal axes of the conventional cell.", "The remaining notes are on the crystal's structure and ground state.", "r²SCAN puts Cu's and Ag's filled d levels too high, so such a compound's gap is typically 1 to 2 eV too narrow, and can close."], "structure": {"cell": {"a": 5.503, "c": 4.952}, "sites": [["Ag", "2c", "1/3", "2/3", 0], ["Ti", "1b", 0, 0, 0.5], ["F", "6k", 0.2787, 0, 0.2814]], "relaxed_in": "r²SCAN", "starting_structure": "a guess, made by putting other elements into another crystal's structure, and relaxing or resizing it with learned potentials"}, "values": {"r²SCAN_gap_without_the_coupling_eV": 2.95, "r²SCAN_gap_with_the_coupling_eV": 2.9, "valence_top_at": "near k = (0.33, 0.33, 0.17)", "conduction_bottom_at": "Γ", "valence_spin_splitting_meV": 0, "valence_spin_splitting_coefficient_α_eV_Å": 0, "conduction_spin_splitting_meV": 0, "conduction_spin_splitting_coefficient_α_eV_Å": 0}, "ground_state": {"method": "r²SCAN", "program": "dft", "energy_above_hull_meV_per_atom": 0, "magnetic_order": "none"}, "notes_on_the_results": {"notes": ["Without the coupling, neither edge is a threefold level that lies clear of the other bands, so no split-off energy is given."]}, "run_times": {"this_property": ["r²SCAN+SOC single point with band energies (9 atoms, 80 k-points, with a search for the band edges over many further k-points): 9 s on 16 vCPUs (AMD EPYC)."]}}